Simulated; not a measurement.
{"formula": "CaNiAgGe2", "space_group": "I-4m2", "property": "relaxed structure and formation energy", "method": {"name": "r²SCAN", "program": "dft", "known_error": "On alloys and other crystals with few anions or none in our tests, it missed measured formation enthalpies by 0.05 eV per atom and volumes by 1.5% on average. Its competing phases and elements may have used any of our builds. Put on one zero, their energies agreed within 0.13 meV per atom in nine of ten, but about one magnetic run in fifty ended in another state."}, "notes": ["A learned potential took the relaxation's first steps, and DFT finished it. No distortion of lower symmetry was looked for, except any that an order of spins or orbitals brings, so the crystal may be unstable against one.", "The hull is built from a list of measured and predicted phases of these elements, in the same method. Most of those were relaxed by a learned potential and then loosely by DFT, which in a few left the potential's cell as it was.", "In our tests the cohesive energies of 22 transition metals missed by 0.4 eV per atom on average, and a compound carries its elements' errors in proportion.", "The states at the Fermi level are averaged over about 0.1 eV.", "The formation energy is relative to fcc Ca, ferromagnetic fcc Ni, fcc Ag and diamond Ge.", "Our list of phases has no other structure of this formula, so none was compared."], "values": {"formation_energy_eV_per_atom": -0.342, "energy_above_hull_meV_per_atom": 114, "cohesive_energy_eV_per_atom": 3.81, "band_gap_eV": 0.0, "states_at_fermi_level_per_eV_per_atom": 0.53, "unenhanced_sommerfeld_coefficient_mJ_per_K2_per_mol_of_atoms": 1.24, "density_g_per_cm3": 6.37, "volume_Å3_per_atom": 18.34, "magnetic_order": "none", "dimensions_of_bonding": 3, "is_polar": false, "nearest_neighbours_Å": {"Ge–Ge": 2.48, "Ag–Ge": 2.49, "Ni–Ge": 2.49, "Ca–Ge": 3.24}, "neighbours": {"Ca": "8 Ge at 3.24 Å, 4 Ni at 3.33 Å and 4 Ag at 3.33 Å", "Ni": "4 Ge at 2.49 Å, 4 Ag at 2.99 Å and 4 Ca at 3.33 Å", "Ag": "4 Ge at 2.49 Å, 4 Ni at 2.99 Å and 4 Ca at 3.33 Å", "Ge": "1 Ge at 2.48 Å, 2 Ni at 2.49 Å, 2 Ag at 2.49 Å and 4 Ca at 3.24 Å"}, "lowest_mixture_of_other_formulas": [{"formula": "CaNiGe2", "space_group": "Cmcm", "share_of_atoms": 0.8, "formation_energy_eV_per_atom": -0.57, "structure_is_from": "the Materials Project"}, {"formula": "Ag", "share_of_atoms": 0.2}], "energy_above_that_mixture_meV_per_atom": 114}, "structure": {"cell": {"a": 4.225, "c": 10.275}, "sites": [["Ca", "2a", 0, 0, 0], ["Ni", "2c", 0, 0.5, 0.25], ["Ag", "2d", 0, 0.5, 0.75], ["Ge", "4e", 0, 0, 0.3792]], "relaxed_in": "r²SCAN", "before_relaxation": {"source": "a calculated one from the Open Quantum Materials Database", "space_group": "I-4m2", "cell": {"a": 4.253, "c": 10.424}, "sites": [["Ca", "2a", 0, 0, 0], ["Ni", "2c", 0, 0.5, 0.25], ["Ag", "2d", 0, 0.5, 0.75], ["Ge", "4e", 0, 0, 0.3798]]}}, "notes_on_the_results": {"notes": ["No lower state came from starting with parallel or opposed spins. The first, coarse run had moments, which died in the relaxation."]}, "run_times": {"relaxation_and_ground_state": ["The learned potential PET-OMat, first guess at the structure, which DFT may not use (5 atoms): 9 s on 4 vCPUs (Intel Xeon).", "r²SCAN single point, 10 runs: from 7 s (5 atoms, 400 k-points, light settings) to 24 s (10 atoms, 200 k-points, spin-polarised, light settings) on 4 vCPUs (AMD EPYC), summing to 2.0 min.", "r²SCAN single point (10 atoms, 288 k-points, spin-polarised, light settings): 21 s on 16 vCPUs (AMD EPYC).", "r²SCAN relaxation, 3 runs (5 atoms): from 21 s to 24 s (both of those: 400 k-points, spin-polarised, 5 steps) on 4 vCPUs (AMD EPYC), summing to 67 s.", "r²SCAN single point with band energies (5 atoms, 512 k-points, bands at 210 k-points): 20 s on 4 vCPUs (AMD EPYC).", "Together these used 20 vCPU-minutes."]}}